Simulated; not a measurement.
{"material": "amorphous Pr₀.₈Zr₀.₂O₁.₆ on 4H-SiC", "family": "amorphous insulators on GaN and silicon carbide", "design": {"channel": "4H-SiC", "host": "Pr", "guest": "Zr", "share": 0.2, "nitrogen": 0}, "what": "band alignment of amorphous Pr₀.₈Zr₀.₂O₁.₆ on 4H-SiC(0001)", "method": "The line-up is the mean of the stacks that pass their tests, in r²SCAN, and the insulator's edges are the median of 5 vibrating cells in dielectric-dependent PBE0. All were quenched with the learned potential PET-MAD. The channel's edges are HSE06's, with spin–orbit coupling. The code is our DFT code, but for the channel's lattice and spin–orbit shift and the permittivity, which are VASP's. The interfaces are abrupt, with no interlayer. A stack has a gap if r²SCAN gives it over 0.3 eV at its one k-point. The others are averaged in, and the barriers are unsound if they are the majority. VASP is version 6.6.1, in our patched build r9 for the channel, and its unpatched build for the permittivity. Stacks and cells of the glass are tested by their structures, with limits of our own, and those that fail are left out of the means. A stack fails if no chain of bonds leads through its insulator, if it holds a molecule of N₂, or if it partly crystallised. A cell of the glass fails for either of the last two reasons, and also counts as partly crystallised if neighbouring cations' bond-order vectors q₆ overlap by over 0.5 on average. One with a bond between two anions is also run in r²SCAN on 2×2×2 k-points, and fails unless it has a gap of at least 0.5 eV there. Any that fail several tests are counted under only one. The method's own check against measurements was made without these tests. Here fewer than three stacks passed, which is too few for a mean. In 1 of the 5 cells of the glass that count, the conduction edge passes over a different number of empty levels in the snapshot than at rest, so its shift with the vibrations is partly a change of level. The optical permittivity is from r²SCAN in VASP.", "check_against_measurements": {"summary": "Barriers for holes were compared with 18 photoemission values from three groups, mostly of simple oxides on GaN. A change of insulator within one group's values was 0.63 eV off, against 1.03 eV for predicting no change, but among the metal oxides alone it was hardly better than predicting no change. Barriers for electrons failed the same check (1.6 eV off, no better than no change), and oxynitrides, the interface's own dipole and the other properties are unchecked.", "properties": {"barrier for holes": {"bar": "missed, with an error in a change of 0.63 eV, where 0.5 was allowed and predicting no change gives 1.03", "least_change_taken_as_resolved": "0.65 eV"}}, "failed": {"barrier for electrons": "an error in a change of 1.63 eV, against a bar of 0.50 and 1.60 for predicting no change"}}, "known_limit": "Against 12 measured cases on GaN and SiC, ten of this method's conduction edges were within about 0.8 eV, as often high as low. MgO's was about 3 eV too low, and that of an oxide of Al and Ti 1.5 eV too high. So a change in the barrier for electrons between insulators was no better than predicting none. Where our DFT code holds a lanthanide's 4f shell in the core, it uses pslibrary's PAW files with an added f projector. That projector was set by agreement with VASP, so a repeat in VASP isn't wholly independent.", "caveats": ["The learned potential treated Pr as La. DFT has Pr with its 4f shell in the core, so the edges leave out any 4f levels.", "By our own rule, a cell is partly crystallised if its cations' strongest Bragg peak is over half a perfect crystal's. Glassy ones have 0.15 to 0.4 of it, and some lie between.", "The hybrid's gaps of these glasses can miss those of real films by about 2 eV either way. Silica's is 9.9 eV against a measured 8.9 (Afanas'ev and Stesmans, 2000), and MgO's barriers on GaN are 2.3 eV for holes and 0.1 for electrons, against a measured 1.2 and 2.8 (Supardan and colleagues, 2019)."], "percent_of_stacks_with_a_gap": null, "channel_gap_ev": 3.137, "values": {"electron_barrier_ev": null, "hole_barrier_ev": null, "insulator_gap_ev": 5.263, "density_g_cm3": 6.263, "optical_permittivity": 4.263}, "standard_errors_of_sampling": {"electron_barrier_ev": null, "hole_barrier_ev": null, "insulator_gap_ev": 0.195, "density_g_cm3": 0.036, "optical_permittivity": 0.033}, "tests_of_the_structures": {"stacks": {"calculated": 10, "passed": 2, "partly_crystallised": 8}, "cells_of_the_glass": {"calculated": 6, "passed": 5, "partly_crystallised": 1}}, "definitions": "The barrier for holes is the channel's valence edge less the insulator's, and that for electrons is the insulator's conduction edge less the channel's. By our own rule, the glass's valence edge passes over one filled level for every 20 anions, which in oxides usually puts it 0.2 to 0.7 eV under the highest, and with nitrogen can put it further. Its conduction edge passes over up to as many empty levels that are spread over fewer than ten atoms.", "notes_on_the_results": {"why_null": "Values of percent_of_stacks_with_a_gap, electron_barrier_ev and hole_barrier_ev that aren't known to be sound are left out."}, "run_times": ["r²SCAN and HSE06 on the channel's crystal in our DFT code (8 atoms): 8 s on 16 vCPUs (Intel Xeon).", "melt, quench and vibrations of the glass with PET-MAD, 6 runs (91 atoms): 1,418 to 2,698 s each on 4 vCPUs (AMD EPYC).", "r²SCAN relaxation of the glass in our DFT code, 6 runs (91 atoms): 192 to 502 s each on 16 vCPUs (AMD EPYC, Intel Xeon).", "levels of the glass in our DFT code, once with HSE06 and twice with dielectric-dependent PBE0, 6 runs (91 atoms): 203 to 387 s each on 16 vCPUs (AMD EPYC, Intel Xeon).", "melt and quench of the insulator on the channel with PET-MAD, 10 runs (271 atoms): 1,052 to 3,157 s each on 16 vCPUs (AMD EPYC).", "r²SCAN relaxation of the stack in our DFT code, 10 runs (367 atoms): 281 to 550 s each on 16 vCPUs (AMD EPYC, Intel Xeon)."]}